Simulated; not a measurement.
{"property": "binding energies and charge levels of a defect pair", "host": "wurtzite ZnO", "formula": "ZnO", "space_group": "P6_3mc", "defect": "Ag on a site of Zn next to a vacancy of Zn", "symbol": "Ag_Zn–v_Zn", "method": "The defects' values and the gaps are calculated by DFT, and not measured. The main ones are the hybrid HSE06's, with PBE0's and r²SCAN's beside them where those were obtained. The program is the DFT code (and for some runs version 0.2.0), a plane-wave PAW code, at 420 eV, with one mean-value k-point in each supercell. In every functional the cell is held at r²SCAN's lattice, and the host's sites and the distances between them are r²SCAN's. At each charge r²SCAN relaxed many starts in the small cell (sites, bonds made or broken, spins and random moves), and the best of those in the main cell. HSE06 then relaxed the best few at the charges that might be stable, with further starts where a carrier might settle on one atom. PBE0, whose gap is wider, relaxed HSE06's lowest states again. Charged cells have Kumagai and Oba's correction (Phys. Rev. B 89, 195205), by our own code, with the static permittivity. Band edges are the perfect crystal's in the same functional, a hybrid's from a coarse mesh plus r²SCAN's change to a fine one, and they aren't shifted to the measured gap. As a check of the size, r²SCAN's lowest structures were relaxed again in the large cell. There is no spin–orbit coupling, dispersion term or vibrational energy. Each run's spin is collinear and fixed. Open shells with no net spin were tried only on dangling bonds in a covalent crystal, or where some moments had turned over by themselves. Holes on separate anions were mostly tried only with parallel spins, so their net spin is undecided.", "known_error": "Against 60 measured levels of pairs, most of them in Si and none a deep one in an oxide, this method's HSE06 missed by 0.09 eV on average and by at most 0.42, so close levels or spins may be in the wrong order, and 14 of the 60 came out metastable or at or beyond a band's edge. Against 18 measured binding energies HSE06 missed by 0.21 eV on average and by at most 0.74, nearly always binding too strongly. Other functionals' values weren't checked against measurements. Levels in wide-gap oxides and nitrides are probably less sure, since they move with the share of exact exchange. The large cell moved about 95% of r²SCAN's levels and bindings by 0.09 eV or less, though it tends to move a layered host's further. Searching 61 defects again, with three times the random moves, found a lower state in HSE06 for 5 of them, by 0.2 to 0.5 eV, and at 7 of 183 stable charges.", "definitions": "The two parts are nearest neighbours of their kinds of site, and an interstitial lies beside its partner or on an atom beside it. A binding energy is the separate parts' energy less the pair's, so it's positive where they attract. At a fixed charge the parts share it in the cheapest way that their counted states allow, which may leave a hole (h⁺) or an electron (e⁻) to the crystal. At a given Fermi level each has its own stable charge, and electrons come and go at that level. A neutral defect is the lowest of its neutral state and its charged ones with their carriers given to the crystal, at the band's edge or self-trapped. Each charge has the lowest sites, shape and spin that were found for it, so a level may join states on unlike sites. Levels are thermodynamic. Stable charges, structures and unlabelled values are HSE06's. A level at or just beyond an edge is of a localised state, and may lie inside the real gap, above all where HSE06's is too narrow. Another functional's values are for the same charges, from its own valence band, and may lie outside its own gap. They're left out where no such state was obtained in it, or its lowest isn't counted. A state isn't counted if a carrier has over 30% of its weight spread on the far half of the atoms, so shallow, hydrogen-like levels are missing, and such a donor or acceptor shows as charged across the gap. Nor is one in which the host breaks down at an extreme charge, by joining its anions with more holes than the parts bring or by further atoms leaving their sites, though most that have a milder charge's shape do count, as do most pairs with v_O at +2. Such states weren't searched in full. A state's energy is its cell's less the perfect cell's, with its electrons exchanged at the valence band's top and no reservoir for its atoms. Its nearest atoms are in Å from its middle. An atom's moment is the spin in its share of the cell, which can be a neighbour's dangling bond's. A small v is a vacancy.", "notes_with_values_in_HSE06_unless_they_name_another_method": ["Some of these results are doubtful; see the notes after them."], "band_gap_eV": {"HSE06": 2.53, "PBE0": 3.21, "r2SCAN": 1.24}, "binding_energies": {"at_fixed_charge": [{"reaction": "Ag_Zn(0) + v_Zn(+1) → Ag_Zn–v_Zn(+1)", "binding_eV": {"HSE06": 0.51, "PBE0": 0.49, "r2SCAN": 0.38}}, {"reaction": "Ag_Zn(0) + v_Zn(0) → Ag_Zn–v_Zn(0)", "binding_eV": {"HSE06": 0.65, "PBE0": 0.62, "r2SCAN": 0.55, "r2SCAN_in_the_large_cell": 0.55}}, {"reaction": "Ag_Zn(0) + v_Zn(-1) → Ag_Zn–v_Zn(-1)", "binding_eV": {"HSE06": 0.68, "PBE0": 0.65, "r2SCAN": 0.61, "r2SCAN_in_the_large_cell": 0.6}}, {"reaction": "Ag_Zn(0) + v_Zn(-2) → Ag_Zn–v_Zn(-2)", "binding_eV": {"HSE06": 0.56, "PBE0": 0.56, "r2SCAN": 0.47, "r2SCAN_in_the_large_cell": 0.49}}, {"reaction": "Ag_Zn(-1) + v_Zn(-2) → Ag_Zn–v_Zn(-3)", "binding_eV": {"HSE06": -0.66, "PBE0": -0.67, "r2SCAN": -0.63, "r2SCAN_in_the_large_cell": -0.62}}], "by_fermi_level_in_HSE06": [{"fermi_level": "the valence band's top", "reaction": "Ag_Zn(+1) + v_Zn(+1) + e⁻ → Ag_Zn–v_Zn(+1)", "binding_eV": {"HSE06": 0.24}}, {"fermi_level": "mid-gap", "reaction": "Ag_Zn(-1) + v_Zn(-2) → Ag_Zn–v_Zn(-2) + e⁻", "binding_eV": {"HSE06": 0.43}}, {"fermi_level": "the conduction band's bottom", "reaction": "Ag_Zn(-1) + v_Zn(-2) → Ag_Zn–v_Zn(-3)", "binding_eV": {"HSE06": -0.66}}], "between_neutral_defects_in_HSE06": {"binding_eV": {"HSE06": 0.65}, "with_their_carriers_in_the_crystal": []}, "further_apart_in_r2SCAN": {"charge": -3, "about": "Some pairings beyond nearest neighbours, on the nearest pair's kinds of site, each relaxed once at its spin, with no search. A negative energy means that it's bound more strongly.", "pairings": [{"sites_apart_Å": 4.56, "energy_above_the_nearest_pair_eV": {"r2SCAN": -0.07}}, {"sites_apart_Å": 4.56, "energy_above_the_nearest_pair_eV": {"r2SCAN": -0.05}}, {"sites_apart_Å": 4.56, "energy_above_the_nearest_pair_eV": {"r2SCAN": -0.03}}]}}, "stable_charges_in_HSE06": [1, 0, -1, -2, -3], "charge_transition_levels": [{"transition": "(+1/0)", "above_valence_band_eV": {"HSE06": 0.2, "PBE0": 0.57, "r2SCAN": -0.36}, "below_conduction_band_in_HSE06_eV": 2.33}, {"transition": "(0/-1)", "above_valence_band_eV": {"HSE06": 0.71, "PBE0": 1.09, "r2SCAN": 0.14, "r2SCAN_in_the_large_cell": 0.15}, "below_conduction_band_in_HSE06_eV": 1.82}, {"transition": "(-1/-2)", "above_valence_band_eV": {"HSE06": 1.21, "PBE0": 1.56, "r2SCAN": 0.71, "r2SCAN_in_the_large_cell": 0.69}, "below_conduction_band_in_HSE06_eV": 1.32}, {"transition": "(-2/-3)", "above_valence_band_eV": {"HSE06": 2.36, "PBE0": 2.72, "r2SCAN": 1.59, "r2SCAN_in_the_large_cell": 1.61}, "below_conduction_band_in_HSE06_eV": 0.18}], "parts_alone": {"Ag_Zn": {"stable_charges_in_HSE06": [1, 0, -1], "charge_transition_levels": [{"transition": "(+1/0)", "above_valence_band_eV": {"HSE06": 0.28, "PBE0": 0.62, "r2SCAN": -0.09, "r2SCAN_in_the_large_cell": -0.07}, "below_conduction_band_in_HSE06_eV": 2.25}, {"transition": "(0/-1)", "above_valence_band_eV": {"HSE06": 1.14, "PBE0": 1.5, "r2SCAN": 0.49, "r2SCAN_in_the_large_cell": 0.5}, "below_conduction_band_in_HSE06_eV": 1.39}]}, "v_Zn": {"stable_charges_in_HSE06": [1, 0, -1, -2], "charge_transition_levels": [{"transition": "(+1/0)", "above_valence_band_eV": {"HSE06": 0.34, "PBE0": 0.71, "r2SCAN": -0.18}, "below_conduction_band_in_HSE06_eV": 2.19}, {"transition": "(0/-1)", "above_valence_band_eV": {"HSE06": 0.74, "PBE0": 1.11, "r2SCAN": 0.19, "r2SCAN_in_the_large_cell": 0.2}, "below_conduction_band_in_HSE06_eV": 1.79}, {"transition": "(-1/-2)", "above_valence_band_eV": {"HSE06": 1.09, "PBE0": 1.47, "r2SCAN": 0.57, "r2SCAN_in_the_large_cell": 0.58}, "below_conduction_band_in_HSE06_eV": 1.44}]}}, "states": [{"method": "HSE06", "charge": 2, "stable_for_fermi_levels_eV": null, "net_spin_μB": 5, "structure": "One Ag lies on a 4-fold site of Zn, with 4 O at 2.07 to 2.15 Å. A 4-fold site of Zn is empty, 3.15 Å from the Ag. Its largest moments, in μB, are 0.88 on O, 0.87 on O, 0.87 on O, 0.61 on Ag, 0.59 on O and 0.36 on O.", "energy_eV": {"HSE06": -944.913}, "of_which_Kumagai_Oba_correction_eV": 0.595}, {"method": "HSE06", "charge": 1, "stable_for_fermi_levels_eV": [0.0, 0.2], "net_spin_μB": 2, "structure": "One Ag lies 0.56 Å from a 4-fold site of Zn, with 4 O at 1.89 to 2.25 Å. A 4-fold site of Zn is empty, 2.66 Å from the Ag. Its largest moments, in μB, are 0.87 on O, 0.86 on O, 0.15 on O and -0.15 on O.", "energy_eV": {"HSE06": -945.091}, "of_which_Kumagai_Oba_correction_eV": 0.118, "nearest_atoms": ["Ag 0.01 -0.73 -1.11", "O -0.01 -1.67 0.54", "O 1.58 1.63 0.41", "O -0.01 0.85 -2.30", "O -1.83 1.77 0.34", "O -0.02 0.71 3.33", "O -1.61 -1.98 -2.04", "O 1.62 -2.00 -2.06"], "next_state_found": {"method": "HSE06", "higher_by_eV": {"HSE06": 0.04}, "net_spin_μB": 4, "structure": "One Ag lies on a 4-fold site of Zn, with 4 O at 2.02 to 2.16 Å. A 4-fold site of Zn is empty, 2.96 Å from the Ag. Its largest moments, in μB, are 0.87 on O, 0.87 on O, 0.63 on Ag, 0.47 on O, 0.38 on O and 0.30 on O."}}, {"method": "HSE06", "charge": 0, "stable_for_fermi_levels_eV": [0.2, 0.71], "net_spin_μB": 1, "structure": "One Ag lies 0.68 Å from a 4-fold site of Zn, with 4 O at 1.89 to 2.29 Å. A 4-fold site of Zn is empty, 2.54 Å from the Ag. Its largest moments, in μB, are 0.88 on O.", "energy_eV": {"HSE06": -944.889}, "of_which_Kumagai_Oba_correction_eV": 0, "nearest_atoms": ["Ag 0.00 -0.69 -1.07", "O 0.00 -1.70 0.53", "O 0.00 0.83 -2.32", "O 1.67 1.59 0.36", "O -1.68 1.59 0.36", "O 0.00 0.66 3.31", "O 1.59 -2.00 -2.06", "O -1.59 -2.00 -2.06"], "next_state_found": {"method": "HSE06", "higher_by_eV": {"HSE06": 0.13}, "net_spin_μB": 1, "structure": "One Ag lies 0.55 Å from a 4-fold site of Zn, with 4 O at 1.89 to 2.25 Å. A 4-fold site of Zn is empty, 2.67 Å from the Ag. Its largest moments, in μB, are 0.86 on O, -0.12 on O and 0.12 on O."}}, {"method": "HSE06", "charge": -1, "stable_for_fermi_levels_eV": [0.71, 1.21], "net_spin_μB": 0, "structure": "One Ag lies 0.65 Å from a 4-fold site of Zn, with 4 O at 1.89 to 2.29 Å. A 4-fold site of Zn is empty, 2.57 Å from the Ag.", "energy_eV": {"HSE06": -944.177}, "of_which_Kumagai_Oba_correction_eV": 0.219, "nearest_atoms": ["Ag 0.00 -0.69 -1.08", "O 0.00 -1.75 0.48", "O 0.00 0.84 -2.32", "O -1.70 1.62 0.33", "O 1.70 1.62 0.33", "O 0.00 0.66 3.31", "O 1.60 -2.00 -2.07", "O -1.60 -2.00 -2.07"], "next_state_found": {"method": "HSE06", "higher_by_eV": {"HSE06": 0.19}, "net_spin_μB": 2, "structure": "One Ag lies 0.68 Å from a 4-fold site of Zn, with 4 O at 1.98 to 2.40 Å. A 4-fold site of Zn is empty, 2.53 Å from the Ag. Its largest moments, in μB, are 0.87 on O, 0.46 on Ag and 0.26 on O."}}, {"method": "HSE06", "charge": -2, "stable_for_fermi_levels_eV": [1.21, 2.36], "net_spin_μB": 1, "structure": "One Ag lies 0.62 Å from a 4-fold site of Zn, with 4 O at 1.97 to 2.39 Å. A 4-fold site of Zn is empty, 2.60 Å from the Ag. Its largest moments, in μB, are 0.45 on Ag and 0.27 on O.", "energy_eV": {"HSE06": -942.964}, "of_which_Kumagai_Oba_correction_eV": 0.796, "nearest_atoms": ["Ag 0.00 -0.71 -1.09", "O 0.00 -1.57 0.69", "O 0.00 0.96 -2.32", "O 1.76 1.71 0.37", "O -1.76 1.71 0.37", "O 0.00 0.69 3.38", "O 1.66 -2.08 -2.13", "O -1.66 -2.08 -2.13"], "next_state_found": {"method": "HSE06", "higher_by_eV": {"HSE06": 0.22}, "net_spin_μB": 1, "structure": "One Ag lies 0.42 Å from a 4-fold site of Zn, with 4 O at 1.99 to 2.34 Å. A 4-fold site of Zn is empty, 2.88 Å from the Ag. Its largest moments, in μB, are 0.43 on Ag, 0.32 on O and 0.10 on O."}}, {"method": "HSE06", "charge": -3, "stable_for_fermi_levels_eV": [2.36, 2.53], "net_spin_μB": 0, "structure": "One Ag lies 0.57 Å from a 4-fold site of Zn, with 4 O at 2.19 to 2.46 Å. A 4-fold site of Zn is empty, 2.64 Å from the Ag. Of the host's other atoms, these have drawn together: Zn–O from 3.23 to 2.14 Å.", "energy_eV": {"HSE06": -940.609}, "of_which_Kumagai_Oba_correction_eV": 1.678, "nearest_atoms": ["Ag 0.00 -0.80 -1.05", "O 0.00 -1.19 1.10", "O -1.79 1.85 0.38", "O 1.80 1.85 0.38", "O 0.00 1.07 -2.31", "O -1.73 -2.07 -2.24", "O 1.73 -2.07 -2.24", "O 0.00 0.83 3.58"], "next_state_found": {"method": "HSE06", "higher_by_eV": {"HSE06": 0.19}, "net_spin_μB": 0, "structure": "One Ag lies on a 4-fold site of Zn, with 4 O at 2.18 to 2.51 Å. A 4-fold site of Zn is empty, 3.12 Å from the Ag. Of the host's other atoms, these have drawn together: O–Zn from 3.23 to 2.17 Å."}}], "search": {"charges_tried": [-5, -4, -3, -2, -1, 0, 1, 2], "r2SCAN_relaxations_in_the_small_cell": 412, "r2SCAN_relaxations_in_the_main_cell": 51, "HSE06_relaxations": 53}, "host_crystal": {"lattice": "relaxed in r²SCAN", "primitive_cell_Å": ["3.2351 0.0000 0.0000", "-1.6176 2.8017 0.0000", "0.0000 0.0000 5.2112"], "atoms_Å": ["Zn 0.0000 1.8678 5.2096", "Zn 1.6176 0.9339 2.6040", "O 0.0000 1.8678 1.9767", "O 1.6176 0.9339 4.5823"], "static_permittivity_in_r2SCAN_xx_yy_zz": [8.8, 8.8, 9.7], "supercells": {"small": {"atoms": 72, "nearest_image_Å": 10}, "main": {"atoms": 140, "nearest_image_Å": 12.4, "matrix": [[2, 4, -1], [1, -3, -1], [-4, -3, -1]], "k_point": [0.23, -0.23, 0.25]}, "large": {"atoms": 280, "nearest_image_Å": 16}}}, "notes_on_the_results": {"notes_with_values_in_HSE06_unless_they_name_another_method": ["Ag_Zn–v_Zn(+1) has another spin within 0.1 eV, so its spin is undecided."]}, "run_times": ["search of many r²SCAN relaxations, four at a time, in the small cell, 12 runs (71 to 72 atoms): 583 to 1,711 s each on 16 vCPUs (AMD EPYC).", "r²SCAN relaxation, in the main cell, 56 runs: 40 to 216 s each on 8 vCPUs (AMD EPYC, Intel Xeon).", "HSE06 band edges, in the primitive cell (4 atoms): 8 s on 32 vCPUs (AMD EPYC).", "r²SCAN band edges, in the primitive cell, 2 runs (4 atoms): 5 to 10 s each on 32 vCPUs (AMD EPYC).", "HSE06 relaxation, in the main cell, 54 runs: 5 to 380 s each on one H100.", "r²SCAN relaxation, in the large cell: 57 s on 32 vCPUs (AMD EPYC).", "r²SCAN relaxation, in the large cell, 6 runs: 6 to 12 s each on one H100.", "PBE0 relaxation, in the main cell, 7 runs: 5 to 13 s each on one H100.", "PBE0 band edges, in the primitive cell (4 atoms): 7 s on 32 vCPUs (AMD EPYC)."]}